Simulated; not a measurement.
{"formula": "RhO", "space_group": "P4_2/mmc", "property": "relaxed structure and formation energy", "method": {"name": "r²SCAN", "program": "dft", "known_error": "On oxides and halides in our tests, it missed measured formation enthalpies by 0.07 eV per atom and volumes by 1% on average. Its competing phases and elements may have used any of our builds. Put on one zero, their energies agreed within 0.13 meV per atom in nine of ten, but about one magnetic run in fifty ended in another state."}, "notes": ["A learned potential took the relaxation's first steps, and DFT finished it. No distortion of lower symmetry was looked for, except any that an order of spins or orbitals brings, so the crystal may be unstable against one.", "The hull is built from a list of measured and predicted phases of these elements, in the same method. Most of those were relaxed by a learned potential and then loosely by DFT, which in a few left the potential's cell as it was.", "In our tests the cohesive energies of 22 transition metals missed by 0.4 eV per atom on average, and a compound carries its elements' errors in proportion.", "The states at the Fermi level are averaged over about 0.1 eV.", "The formation energy is relative to fcc Rh and O₂ molecules.", "Our list of phases has no other structure of this formula, so none was compared.", "Without a U, r²SCAN can turn an insulating oxide or halide with moments into a metal.", "r²SCAN can give a metal moments that are too large, or that the real one lacks, and can choose the wrong order."], "caution": "Some of these results are doubtful; see the notes after them.", "values": {"formation_energy_eV_per_atom": -0.674, "energy_above_hull_meV_per_atom": 71, "cohesive_energy_eV_per_atom": 4.81, "band_gap_eV": 0.0, "states_at_fermi_level_per_eV_per_atom": 0.6, "unenhanced_sommerfeld_coefficient_mJ_per_K2_per_mol_of_atoms": 1.41, "density_g_per_cm3": 8.71, "volume_Å3_per_atom": 11.33, "magnetic_order": "ferromagnetic", "kind_of_order_is_decided_in_this_method": false, "net_moment_μB_per_formula_unit": 0.16, "dimensions_of_bonding": 3, "is_polar": false, "nearest_neighbours_Å": {"Rh–O": 2.02}, "neighbours": {"Rh": "4 O at 2.02 Å and 4 Rh at 2.79 Å [RhO₄ square]", "O": "4 Rh at 2.02 Å"}, "lowest_mixture_of_other_formulas": [{"formula": "Rh2O3", "space_group": "Pbcn", "share_of_atoms": 0.833, "formation_energy_eV_per_atom": -0.894, "structure_is_from": "the Materials Project"}, {"formula": "Rh", "share_of_atoms": 0.167}], "energy_above_that_mixture_meV_per_atom": 71}, "measured": ["Measured on RhO (phase not stated): formation enthalpy -0.471 eV/atom (298 K).", "Measured on RhO (phase not stated): formation enthalpy -21.7 kcal/mol (298 K)."], "structure": {"cell": {"a": 2.79, "c": 5.822}, "sites": [["Rh", "2c", 0, 0.5, 0], ["O", "2e", 0, 0, 0.25]], "relaxed_in": "r²SCAN", "before_relaxation": {"source": "a calculated one from the Alexandria database", "space_group": "P4_2/mmc", "cell": {"a": 2.853, "c": 5.847}, "sites": [["Rh", "2c", 0, 0.5, 0], ["O", "2e", 0, 0, 0.25]]}}, "notes_on_the_results": {"notes": ["Through its 4 O, Rh shares edges with 2 Rh, and corners with 8 Rh (Rh–O–Rh 121°).", "The magnetic order is undecided, since the lowest states are too close to rank with confidence."]}, "run_times": {"relaxation_and_ground_state": ["The learned potential PET-MAD, first guess at the structure, which DFT may not use (4 atoms): 12 s on 4 vCPUs (AMD EPYC).", "r²SCAN single point, 6 runs: from 3 s (4 atoms, 576 k-points, light settings) to 10 s (16 atoms, 144 k-points, spin-polarised, light settings) on 4 vCPUs, summing to 41 s.", "r²SCAN relaxation, 2 runs (4 atoms): 6 s (784 k-points, 6 steps) and 15 s (810 k-points, spin-polarised, 7 steps) on 4 vCPUs.", "r²SCAN relaxation, 2 runs (4 atoms, 4,624 k-points): 12 s (6 steps) and 17 s (spin-polarised, 5 steps) on 16 vCPUs (AMD EPYC).", "r²SCAN single point with band energies (4 atoms, 4,624 k-points, bands at 413 k-points, spin-polarised): 12 s on 16 vCPUs (AMD EPYC).", "Together these used 16 vCPU-minutes."]}}